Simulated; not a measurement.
{"formula": "C15H17N3O2", "space_group": "P2_1", "property": "orbital make-up of the electronic states", "method": {"name": "r²SCAN+rVV10, with Löwdin's projections of the states", "program": "our DFT code", "known_error": "In our tests on 61 crystals, our DFT code and VASP agreed within 0.05 eV on a centre and 1 point on a share nine times in ten, but another choice of orbitals often changes a share by 10 to 60% of itself, and typically moves a centre by 0.1 eV, or by 0.3 for an early metal's d and 0.7 for a metal's p."}, "notes": ["Our DFT code projects the states on free atoms' orbitals, made orthogonal by Löwdin's method, and our own script averages over energy, so counts and shares are approximate.", "A shell's centre is the mean energy of the middle 80% of its filled states, over all its element's atoms, and its marks are the means around their 10% and 90% points. Its count includes its share of the bonds, so a formally empty shell has one too.", "Energies are from the valence-band top, and states are counted down to −12 eV. A shell may have gaps between its marks, so its centre is a mean and needn't be a level. Weight in a distant band can pull a mark far out, and the centre too.", "The shares of the highest filled and the lowest empty state are means over any states that are degenerate with them. Those within 0.3 eV can differ, since a flatter band nearby can outweigh that state.", "The rest of the states lies in shells that aren't named, such as most elements' outer s, or in no orbital, as between the atoms.", "The remaining notes are on the crystal's structure and ground state.", "In a crystal of molecules, the gap in r²SCAN+rVV10 was typically 35 to 45% narrower than by G₀W₀ in our tests."], "caution": "Some of these results are doubtful; see the notes after them.", "values": {"filled_shells": {"C 2p": {"electrons_per_atom": 2.7, "centre_eV": -5.32, "lower_mark_eV": -9.3, "upper_mark_eV": -1.7}, "H 1s": {"electrons_per_atom": 0.7, "centre_eV": -5.79, "lower_mark_eV": -9.9, "upper_mark_eV": -3.3}, "O 2p": {"electrons_per_atom": 4.7, "centre_eV": -3.52, "lower_mark_eV": -6.8, "upper_mark_eV": -1.1}, "N 2p": {"electrons_per_atom": 3.2, "centre_eV": -5.71, "lower_mark_eV": -11.1, "upper_mark_eV": -0.5}}, "shares_within_0.3_eV_of_the_valence_band_top_percent": {"N 2p": 45, "C 2p": 33, "O 2p": 15, "H 1s": 4, "the rest": 2}, "shares_within_0.3_eV_of_the_conduction_band_bottom_percent": {"C 2p": 76, "O 2p": 10, "H 1s": 4, "N 2p": 2, "the rest": 8}, "shares_of_the_highest_filled_state_percent": {"N 2p": 45, "C 2p": 35, "O 2p": 15, "H 1s": 4, "the rest": 2}, "shares_of_the_lowest_empty_state_percent": {"C 2p": 77, "O 2p": 8, "H 1s": 4, "N 2p": 2, "the rest": 9}}, "structure": {"cell": {"a": 6.821, "b": 10.119, "c": 9.127, "beta": 94.59}, "sites": [["C", "2a", 0.009, 0, 0.2012], ["C", "2a", 0.0156, 0.921, 0.3261], ["C", "2a", 0.0531, 0.4688, 0.5445], ["C", "2a", 0.0694, 0.6273, 0.7969], ["C", "2a", 0.0845, 0.7118, 0.9341], ["C", "2a", 0.1265, 0.5966, 0.5403], ["C", "2a", 0.1354, 0.6748, 0.6662], ["C", "2a", 0.1318, 0.1452, 0.8794], ["C", "2a", 0.2531, 0.308, 0.0667], ["C", "2a", 0.3854, 0.3649, 0.9582], ["C", "2a", 0.3811, 0.2382, 0.1885], ["C", "2a", 0.3807, 0.0845, 0.7073], ["C", "2a", 0.396, 0.1514, 0.5594], ["C", "2a", 0.4942, 0.3443, 0.7145], ["C", "2a", 0.4927, 0.2826, 0.5851], ["H", "2a", 0.0493, 0.4077, 0.4467], ["H", "2a", 0.0652, 0.9633, 0.101], ["H", "2a", 0.0745, 0.8217, 0.3221], ["H", "2a", 0.1332, 0.8114, 0.9071], ["H", "2a", 0.1756, 0.6348, 0.4385], ["H", "2a", 0.193, 0.6685, 0.0148], ["H", "2a", 0.1926, 0.7747, 0.6632], ["H", "2a", 0.18, 0.3932, 0.112], ["H", "2a", 0.2486, 0.1619, 0.5036], ["H", "2a", 0.2918, 0.207, 0.2757], ["H", "2a", 0.2832, -0.0006, 0.6997], ["H", "2a", 0.4539, 0.1521, 0.1456], ["H", "2a", 0.4331, 0.83, 0.5014], ["H", "2a", 0.4337, 0.9374, 0.2596], ["H", "2a", 0.4919, 0.3077, 0.2341], ["H", "2a", 0.474, 0.5543, 0.2445], ["H", "2a", 0.4808, 0.0894, 0.4893], ["O", "2a", 0.0241, 0.0522, 0.8373], ["O", "2a", 0.4768, 0.4679, 0.9821], ["N", "2a", 0.0987, 0.2248, 0.9948], ["N", "2a", 0.2953, 0.1755, 0.8076], ["N", "2a", 0.3982, 0.2942, 0.832]], "relaxed_in": "r²SCAN+rVV10", "starting_structure": "a measured one from the Crystallography Open Database"}, "ground_state": {"method": "r²SCAN+rVV10", "program": "our DFT code", "energy_above_hull_meV_per_atom": 201, "magnetic_order": "none"}, "notes_on_the_results": {"notes": ["What a shell has below the lowest energy that is counted, as in the 2s bands of N, O and F, is left out, so its count can be short. That limit may run through a band here, so the marks and centres of N 2p may depend on it.", "The remaining notes are on the crystal's structure and ground state.", "Its volume ends 6% smaller than in the measured structure from which it began. The calculation leaves out thermal and zero-point expansion."]}, "run_times": {"this_property": ["Our DFT code, r²SCAN+rVV10 single point with density of states (74 atoms, 36 k-points, 288-point k-mesh for the density of states): 3.1 min on 16 vCPUs (AMD EPYC)."]}}